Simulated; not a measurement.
{"formula": "K3Na2RhF9", "space_group": "C2/m", "property": "band gap", "method": {"name": "HSE06, without phonons or spin–orbit coupling", "program": "dft", "known_error": "In our one test on a magnet of a 4d or 5d metal HSE06's gap was about 2 eV wider than the measured one, and in 44 magnetic insulators of 3d metals it missed by 0.7 eV on average."}, "notes": ["Whether the gap is direct is judged in the zone of the magnetic cell, which is twice as large as the crystal's primitive cell and folds its bands.", "An atomic sphere holds only a third to three quarters of a 4d or 5d ion's spin.", "The remaining notes are on the crystal's structure and ground state.", "r²SCAN can choose the wrong magnetic order, or give one to a crystal that really has none."], "caution": "The crystal's structure or ground state is in some doubt; see the notes after the results.", "values": {"band_gap_eV": 1.69, "gap_type": "direct", "least_direct_gap_eV": 1.69, "sizes_of_the_largest_moments_within_atomic_spheres_μB": {"Rh": 0.62}}, "structure": {"cell": {"a": 10.313, "b": 6.016, "c": 7.394, "beta": 90.57}, "sites": [["K", "2a", 0, 0, 0], ["K", "4i", 0.3296, 0, 0.7392], ["Na", "4i", 0.3337, 0, 0.1736], ["Rh", "2c", 0, 0, 0.5], ["F", "2b", 0, 0.5, 0], ["F", "4e", 0.25, 0.25, 0], ["F", "4i", 0.1726, 0, 0.3921], ["F", "8j", 0.0547, 0.2232, 0.6657]], "relaxed_in": "r²SCAN", "starting_structure": "a calculated one from the Alexandria database"}, "ground_state": {"method": "r²SCAN", "program": "dft", "energy_above_hull_meV_per_atom": 39, "band_gap_eV": 0.25, "magnetic_order": "antiferromagnetic", "kind_of_order_is_decided_in_this_method": false}, "notes_on_the_results": {"notes": ["The remaining notes are on the crystal's structure and ground state.", "The crystal's relaxation began in space group P-3m1 with 15 atoms in the primitive cell, and didn't keep that symmetry.", "The magnetic order is undecided, since the lowest states are too close to rank with confidence.", "The ground state leaves out spin–orbit coupling, which is strong on Rh, and can change or remove the moments, and with them the order and any gap."]}, "run_times": {"this_property": ["HSE06 single point with band energies, 2 runs (30 atoms, 18 k-points, spin-polarised): 1.8 min (bands at 8 k-points) and 3.0 min (bands at 7 k-points) on 16 vCPUs."]}}